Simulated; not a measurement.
{"formula": "AgInTeS", "space_group": "I2_12_12_1", "property": "lattice thermal conductivity", "of": {"temperature_K": 300}, "method": {"name": "the phonons' Boltzmann equation by relaxation times, with three-phonon and isotope scattering, and wave-like tunnelling between branches, on forces from r²SCAN+rVV10", "program": "The DFT code and phono3py 4.13, with our own scripts for the force constants", "known_error": "In our tests near 300 K, some in PBEsol, crystals that were too anharmonic for this method or had imaginary modes came out at 0.3 to 4 times the measured value."}, "notes": ["Te and S are ordered here on sites with like surroundings, over which a real sample may mix them at random. The conductivity is the ordered model's. Scattering by disorder is left out, so the disordered alloy's may be several times lower, above all where it mixes unlike masses.", "The values leave out spin–orbit coupling.", "The remaining notes are on the crystal's structure and ground state.", "r²SCAN+rVV10 puts Cu's and Ag's filled d levels too high, so such a compound's gap is typically 0.6 to 1.1 eV too narrow, and can close.", "With spin–orbit coupling a gap in r²SCAN+rVV10 is usually too narrow, so it needn't be nearer the real one than the gap without."], "caution": "Some of these results are doubtful; see the notes after them.", "values": {"conductivity_W_per_m_K": null}, "structure": {"cell": {"a": 6.017, "b": 6.318, "c": 11.949}, "sites": [["Ag", "4c", 0, 0.25, 0.0927], ["In", "4c", 0, 0.25, 0.6194], ["Te", "4a", 0.7733, 0, 0.25], ["S", "4b", 0.25, 0.975, 0]], "relaxed_in": "r²SCAN+rVV10", "starting_structure": "a calculated one, made by putting other elements into a structure from the Materials Project or the Crystallography Open Database and relaxing it with the learned potential PET-OMat"}, "ground_state": {"method": "r²SCAN+rVV10", "program": "dft", "energy_above_hull_meV_per_atom": 44, "magnetic_order": "none"}, "notes_on_the_results": {"notes": ["The conductivity isn't settled, since the fitted force constants give imaginary phonons, among them one of 9i cm⁻¹ at Γ, with 69% of its kinetic energy on Ag, 15% on Te and 11% on In, which may be the fit's error or a real instability.", "With the imaginary modes simply left out, phono3py gives 0.53 W/(m K) at 300 K, as a mean over directions, with principal values from 0.41 to 0.71. That is by relaxation times and tunnelling, and without four-phonon scattering. It may be far off, and counts as no value. In our test in DFT, five real crystals with modes of up to 110i cm⁻¹ came out at 0.3 to 1.9 times their measured conductivities.", "Its harmonic spectrum, by frozen waves, leaves it unsettled whether any mode is imaginary. The lowest came out at 6i cm⁻¹ at Γ."]}, "run_times": {"this_property": ["Drawing of randomly displaced supercells: 1 s on 4 vCPUs (Intel Xeon).", "r²SCAN+rVV10 single point, 168 runs: from 7 s (24 atoms, 12 k-points) to 27 s (40 atoms, 12 k-points) on 16 vCPUs, summing to 38 min.", "r²SCAN+rVV10 single point, 14 runs (24 atoms, 9 k-points): 21 to 37 s each on 4 vCPUs (AMD EPYC), summing to 6.1 min.", "r²SCAN DFPT permittivity and Born charges with their ground state (8 atoms, 180 k-points, further k-points of its own for the field's response): 64 s on 16 vCPUs (AMD EPYC).", "phono3py, harmonic phonons, after a fit of force constants to given forces (8 atoms, 1,210 q-points): 39 s on 16 vCPUs (Intel Xeon).", "phono3py, phonon Boltzmann transport by relaxation times with three-phonon scattering, after a fit of force constants to given forces (8 atoms, 1,210 q-points): 2.0 min on 16 vCPUs (Intel Xeon).", "Together these used 11 vCPU-hours."]}}